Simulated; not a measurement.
{"formula": "SnNbO4", "space_group": "Cm", "property": "relaxed structure and formation energy", "method": {"name": "r²SCAN", "program": "dft", "known_error": "On oxides and halides in our tests, it missed measured formation enthalpies by 0.07 eV per atom and volumes by 1% on average. Its competing phases and elements may have used one too. Put on one zero, their energies agreed within 0.13 meV per atom in nine of ten, but about one magnetic run in fifty ended in another state."}, "notes": ["A learned potential took the relaxation's first steps, and DFT finished it. No distortion of lower symmetry was looked for, except any that an order of spins or orbitals brings, so the crystal may be unstable against one.", "The values with spin–orbit coupling rest on a further run, with no atom moved. All the others leave it out.", "The hull is built from a list of measured and predicted phases of these elements, in the same method. Most of those were relaxed by a learned potential and then loosely by DFT, which in a few left the potential's cell as it was.", "In our tests the cohesive energies of 22 transition metals missed by 0.4 eV per atom on average, and a compound carries its elements' errors in proportion.", "A label such as Sn1 counts that element's sites, in the structure's order.", "The formation energy is relative to grey Sn, bcc Nb and O₂ molecules.", "The gap in r²SCAN is typically 20 to 30% too narrow, by our tests."], "structure": {"cell": {"a": 13.219, "b": 3.832, "c": 6.277, "beta": 92.77}, "sites": [["Sn", "2a", 0, 0, 0], ["Sn", "2a", 0.4258, 0, 0.5137], ["Nb", "2a", 0.1408, 0, 0.5001], ["Nb", "2a", 0.2807, 0, 0.9718], ["O", "2a", 0.1363, 0, 0.8231], ["O", "2a", 0.1887, 0, 0.2219], ["O", "2a", 0.2797, 0, 0.6095], ["O", "2a", 0.3797, 0, 0.2095], ["O", "2a", 0.4414, 0, 0.8373], ["O", "2a", 0.5977, 0, 0.4812], ["O", "2a", 0.7957, 0, 0.9326], ["O", "2a", 0.9764, 0, 0.5171]], "relaxed_in": "r²SCAN", "before_relaxation": {"source": "a calculated one from the Alexandria database", "space_group": "Cm", "cell": {"a": 13.346, "b": 3.907, "c": 6.36, "beta": 92.33}, "sites": [["Sn", "2a", 0, 0, 0], ["Sn", "2a", 0.4289, 0, 0.508], ["Nb", "2a", 0.1427, 0, 0.497], ["Nb", "2a", 0.2836, 0, 0.9638], ["O", "2a", 0.1392, 0, 0.8204], ["O", "2a", 0.191, 0, 0.2187], ["O", "2a", 0.2825, 0, 0.6067], ["O", "2a", 0.3856, 0, 0.2028], ["O", "2a", 0.4419, 0, 0.8322], ["O", "2a", 0.5998, 0, 0.4791], ["O", "2a", 0.7973, 0, 0.9326], ["O", "2a", 0.9794, 0, 0.5064]]}}, "values": {"formation_energy_eV_per_atom": -2.305, "energy_above_hull_meV_per_atom": 103, "cohesive_energy_eV_per_atom": 5.81, "band_gap_eV": 1.27, "gap_is_direct": false, "least_direct_gap_eV": 1.64, "density_g_per_cm3": 5.76, "volume_Å3_per_atom": 13.23, "magnetic_order": "none", "formation_energy_with_spin_orbit_eV_per_atom": -2.3, "band_gap_with_spin_orbit_eV": 1.27, "least_direct_gap_with_spin_orbit_eV": 1.63, "dimensions_of_bonding": 3, "is_polar": true, "nearest_neighbours_Å": {"Nb–O": 1.89, "Sn–O": 1.98}, "neighbours": {"Sn1": "7 O (3 at 2.16 to 2.29 and 4 at 2.71 to 2.85 Å) [1 more O at 3.03 Å]", "Sn2": "6 O at 1.98 to 2.29 Å", "Nb1": "6 O at 1.89 to 2.18 Å", "Nb2": "7 O at 1.94 to 2.32 Å [NbO₇ pentagonal bipyramid]", "O1": "2 Nb at 2.03 and 2.08 Å and 1 Sn at 2.16 Å", "O2 and O7": "2 Nb at 1.89 to 2.03 Å (161 to 163° apart) and 1 Sn at 2.71 to 2.80 Å", "O3": "2 Nb at 1.93 and 2.27 Å and 1 Sn at 2.05 Å", "O4": "1 Nb at 1.94 Å and 3 Sn (1 at 1.98 and 2 at 2.85 Å)", "O5": "3 Sn (1 at 2.03 and 2 at 2.29 Å) and 1 Nb at 2.32 Å", "O6": "2 Nb at 2.00 Å (147° apart) and 1 Sn at 2.29 Å", "O8": "2 Sn at 2.03 Å and 1 Nb at 2.18 Å"}, "shortest_distances_of_other_pairs_Å": {"Nb–Nb": 3.41, "Sn–Nb": 3.43, "Sn–Sn": 3.7}, "lowest_mixture_of_other_formulas": [{"formula": "SnNb2O6", "space_group": "C2/c", "share_of_atoms": 0.75, "formation_energy_eV_per_atom": -2.587, "structure_is_from": "the Materials Project"}, {"formula": "SnO2", "space_group": "P4_2/mnm", "share_of_atoms": 0.25, "formation_energy_eV_per_atom": -1.869, "structure_is_from": "the Materials Project"}], "energy_above_that_mixture_meV_per_atom": 103}, "notes_on_the_results": {"notes": ["Through its 7 O, Sn1 shares faces with 2 Nb, edges with 2 Sn and 1 Nb, and corners with 4 Sn and 2 Nb. Through its 6 O, Sn2 shares edges with 3 Nb, and corners with 6 Sn (Sn–O–Sn 107 to 142°) and 2 Nb. Through its 6 O, Nb1 shares edges with 2 Sn and 1 Nb, and corners with 3 Sn and 3 Nb (Nb–O–Nb 147 to 163°). Through its 7 O, Nb2 shares faces with 2 Sn, edges with 2 Sn and 1 Nb, and corners with 1 Sn and 3 Nb.", "Another structure of this formula, one built by analogy in space group Cmmm, lies 13 meV per atom above the crystal.", "No moments survive from a start with parallel spins.", "The band gap is indirect, from a point near k = (1, 0.45, −0.01) to the zone-boundary point k = (0, 0, 0.5). The least direct gap lies at the zone-boundary point k = (1, 0, −0.5). Here k is in the reciprocal axes of the conventional cell."]}, "run_times": {"relaxation_and_ground_state": ["The learned potential PET-MAD, first guess at the structure, which DFT may not use (12 atoms): 11 s on 4 vCPUs (Intel Xeon).", "r²SCAN single point, 3 runs (12 atoms): from 5 s (50 k-points) to 22 s (240 k-points) on 4 vCPUs, summing to 40 s.", "r²SCAN relaxation (12 atoms, 60 k-points, 8 steps): 37 s on 4 vCPUs (AMD EPYC 7R43).", "r²SCAN single point with band energies (12 atoms, 60 k-points, bands at 114 k-points): 23 s on 16 vCPUs (Intel Xeon).", "r²SCAN single point with band energies, 2 runs (12 atoms, 60 k-points): 12 s (bands at 15 k-points) and 32 s (bands at 45 k-points) on 4 vCPUs (Intel Xeon).", "r²SCAN+SOC single point with band energies (12 atoms, 50 k-points, bands at 11 k-points): 29 s on 4 vCPUs (Intel Xeon 6975P-C).", "Together these used 17 vCPU-minutes."]}}